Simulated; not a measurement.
{"formula": "Ta2VO6", "space_group": "P4_2/mnm", "property": "lattice thermal conductivity", "of": {"temperature_K": 600}, "method": {"name": "the phonons' Boltzmann equation with three-phonon, four-phonon and isotope scattering but none by spins, and wave-like tunnelling between branches, on forces from r²SCAN+U", "program": "The DFT code, phono3py 4.13 and FourPhonon 1.3, with our own scripts for the force constants", "known_error": "In our test of r²SCAN near 300 K on 7 crystals with such strongly damped phonons, it was typically a factor of 1.4 from the measured value, and mostly too low. None of those was a metal or a magnet, or held hydrogen."}, "notes": ["The conductivity is a mean over directions, for the perfect lattice as it is at 0 K, whether or not that survives to this temperature.", "The force constants were fitted to the forces in 34 randomly displaced supercells, with Born charges found by perturbation theory with PBEsol+U, on the crystal as relaxed in that.", "The strongest bonds set the cubic forces' share, which says little of a loosely held atom.", "The carriers' medians are weighted by the heat that each mode carries, and that of the free path needn't be the product of the other two. These medians follow whichever modes still carry the heat, so more scattering can raise them.", "Branches are counted from the lowest at each wavevector.", "The phonons' mesh has 405 wavevectors, and a listed mode's share of the heat is that of all its equivalent wavevectors together. The modes nearest Γ also stand for the longer waves that the mesh misses, so their shares, and those of the lowest frequencies, depend on the mesh. The four-phonon rates are sampled at random, so the lifetime and share of a mode that is scattered mostly that way can be far off.", "Tunnelling between branches is in the conductivity, and is left out of the shares of the heat and of the medians. Tunnelling isn't calculated again for any figure in grains, with one isotope or without four-phonon scattering.", "The grains' walls are taken to scatter every phonon.", "The heat capacity and the diffusivity too are the vibrations' alone.", "Wavevectors q are in the reciprocal axes of the conventional cell.", "The values leave out spin–orbit coupling.", "The remaining notes are on the crystal's structure and ground state.", "In our tests on oxides, the gap in r²SCAN with a U missed measured ones by 0.5 eV on average, and was about as often too wide as too narrow.", "r²SCAN+U can choose the wrong magnetic order, or give one to a crystal that really has none."], "caution": "Some of these results are doubtful; see the notes after them.", "structure": {"cell": {"a": 4.778, "c": 9.149}, "sites": [["Ta", "4e", 0, 0, 0.3306], ["V", "2a", 0, 0, 0], ["O", "4f", 0.313, 0.313, 0], ["O", "8j", 0.2951, 0.2951, 0.3233]], "relaxed_in": "r²SCAN+U (U = 1 eV on V)", "starting_structure": "a measured one from the Crystallography Open Database"}, "values": {"conductivity_W_per_m_K": 4.4, "conductivity_by_axis_W_per_m_K": {"a": 4.6, "b": 4.6, "c": 4.0}, "isotopically_pure_conductivity_W_per_m_K": 4.4, "conductivity_in_100_nm_grains_W_per_m_K": 3.6, "lattice_thermal_diffusivity_mm2_per_s": 1.3, "isochoric_heat_capacity_MJ_per_m3_K": 3.3, "heat_carriers": {"median_free_path_nm": 10, "median_speed_km_per_s": 2.9, "median_lifetime_ps": 3.5, "percent_of_heat_capacity_that_carries_half_the_heat": 1.1}, "frequency_below_which_heat_is_carried_cm-1": {"50%": 82, "90%": 284}, "percent_of_heat_by_frequency_cm-1": {"0 to 50": 28, "50 to 100": 35, "100 to 150": 14, "150 to 200": 5, "200 to 250": 4, "250 to 300": 5, "300 to 350": 2, "350 to 400": 2, "over 400": 4}, "percent_of_heat_by_branch": {"1": 19, "2": 11, "3": 14, "4": 11, "5": 16, "6": 3, "7 to 54": 27}, "modes_that_carry_the_most_heat": [{"branch": 1, "at": "q = (1/9, 0, 0)", "equivalent_wavevectors": 4, "frequency_cm-1": 24, "speed_km_per_s": 3.1, "lifetime_ps": 63, "percent_of_heat": 6.0}, {"branch": 1, "at": "q = (1/9, 0, 1/5)", "equivalent_wavevectors": 8, "frequency_cm-1": 34, "speed_km_per_s": 3.0, "lifetime_ps": 31, "percent_of_heat": 4.5}, {"branch": 5, "at": "q = (1/9, 0, 1/5)", "equivalent_wavevectors": 8, "frequency_cm-1": 67, "speed_km_per_s": 5.6, "lifetime_ps": 7.5, "percent_of_heat": 4.0}, {"branch": 1, "at": "q = (1/9, 1/9, 0)", "equivalent_wavevectors": 4, "frequency_cm-1": 24, "speed_km_per_s": 2.2, "lifetime_ps": 63, "percent_of_heat": 2.6}, {"branch": 2, "at": "q = (1/9, 0, 0)", "equivalent_wavevectors": 4, "frequency_cm-1": 39, "speed_km_per_s": 4.9, "lifetime_ps": 11, "percent_of_heat": 2.6}, {"branch": 2, "at": "q = (1/9, 1/9, 0)", "equivalent_wavevectors": 4, "frequency_cm-1": 34, "speed_km_per_s": 2.9, "lifetime_ps": 33, "percent_of_heat": 2.3}, {"branch": 3, "at": "q = (2/9, 1/9, 0)", "equivalent_wavevectors": 8, "frequency_cm-1": 53, "speed_km_per_s": 5.2, "lifetime_ps": 6.4, "percent_of_heat": 2.3}, {"branch": 5, "at": "q = (1/9, 1/9, 1/5)", "equivalent_wavevectors": 8, "frequency_cm-1": 87, "speed_km_per_s": 5.7, "lifetime_ps": 4.8, "percent_of_heat": 2.3}], "heat_capacity_weighted_anharmonic_linewidth_percent_of_frequency": 4.7, "cubic_forces_at_classical_thermal_displacements_percent_of_harmonic": 22, "four_phonon_percent_of_heat_carrying_phonons_scattering": 19, "tunnelling_percent_of_conductivity": 16}, "ground_state": {"method": "r²SCAN+U", "program": "dft", "energy_above_hull_meV_per_atom": 0, "magnetic_order": "antiferromagnetic"}, "notes_on_the_results": {"notes": ["The forces are those of the antiferromagnetic state that was calculated, at 0 K. Its spins then have less symmetry than the crystal, so the fit averages the force constants over their domains, and misses the harmonic forces by 0.5%. Heat that the spins carry is left out, and so is their scattering of phonons. That scattering would lower the lattice's part, above all where the spins are disordered. In our test at 300 K, MnF₂, MnO and MnTe, and NiO and Fe₂O₃ with a U, came out at 0.7 to 1.4 times their measured conductivities, but Cr₂O₃ at 3.4 times.", "The conductivity would be 30% higher without four-phonon scattering, and 1% higher in the relaxation-time approximation.", "Our own correction for the longest sound waves, which phono3py's mesh samples poorly, gives 11% of the conductivity.", "At 600 K its phonons are strongly damped. Heat then also shifts their frequencies, which is left out, and can change the value by a third or more.", "A separate calculation of its harmonic spectrum, by frozen waves, found no imaginary mode at its own wavevectors.", "The remaining notes are on the crystal's structure and ground state.", "Its volume ends 5% larger than in the measured structure from which it began, which is beyond the usual error.", "The lowest calculated mixture of competing phases rests on the fitted energy of V, with which that metal's compounds are usually off by 0.1 eV for each of its atoms, and seldom by over 0.3. Alloys and other metal-rich compounds of V are left out in r²SCAN+U, and one of them might lower the mixture."]}, "run_times": {"this_property": ["Drawing of randomly displaced supercells: 3 s on 4 vCPUs (AMD EPYC).", "r²SCAN+U single point, 38 runs (spin-polarised): from 47 s (144 atoms, 4 k-points) to 4.1 min (180 atoms, 9 k-points) on 16 vCPUs (AMD EPYC), summing to 61 min.", "PBEsol+U single point (36 atoms, 24 k-points, spin-polarised): 32 s on 4 vCPUs (AMD EPYC).", "PBEsol+U single point, 2 runs (36 atoms, spin-polarised): 20 s (90 k-points) and 29 s (96 k-points) on 16 vCPUs (AMD EPYC).", "PBEsol+U relaxation (36 atoms, 54 k-points, spin-polarised, 6 steps): 31 s on 16 vCPUs (AMD EPYC).", "PBEsol+U single point with band energies, 2 runs (36 atoms, 90 k-points, spin-polarised): 40 s (bands at 21 k-points) and 65 s (bands at 63 k-points) on 16 vCPUs (AMD EPYC).", "PBEsol+U DFPT permittivity and Born charges with their ground state (36 atoms, 60 k-points, 240-point k-mesh for the field's response in a reduced basis, spin-polarised): 8.1 min on 32 vCPUs (AMD EPYC).", "phono3py and FourPhonon, phonon Boltzmann transport with three-phonon scattering and randomly sampled four-phonon processes, after a fit of force constants to given forces (18 atoms, 405 three-phonon q-points): 2.5 min on 16 vCPUs (AMD EPYC).", "Together these used 22 vCPU-hours."]}}